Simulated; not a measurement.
{"formula": "C9H9ClCuN5", "space_group": "P-1", "property": "band gap under pressure", "method": {"name": "r²SCAN+rVV10, from cells of slightly less and more volume with the shape and atoms relaxed, at 0 K", "program": "dft", "known_error": "In our tests of r²SCAN on nine mostly stiff crystals without moments, the gap's dE/d ln V was on average 1.0 eV from the measured one and its dE/dP 7 meV per GPa, though a soft crystal's error per GPa can be many times that."}, "notes": ["Its molecules, chains or layers are only weakly bound to one another, so the modulus, and any slope per GPa, is rough.", "The remaining notes are on the crystal's structure and ground state.", "r²SCAN binds monovalent Cu in halides too weakly against divalent Cu and the metal, by 0.3 to 0.5 eV for each Cu atom in our tests against measurement. So it makes the real CuCl, CuBr and CuI unstable, and halides with less Cu too stable.", "r²SCAN+rVV10 puts Cu's and Ag's filled d levels too high, so such a compound's gap is typically 0.6 to 1.1 eV too narrow, and can close."], "values": {"gap_slope_with_pressure_meV_per_GPa": -165, "gap_slope_with_log_volume_eV": 2.33, "least_direct_gap_slope_with_log_volume_eV": 2.37, "hydrostatic_bulk_modulus_GPa": 14.1}, "structure": {"cell": {"a": 7.215, "b": 7.451, "c": 9.702, "alpha": 82.77, "beta": 77.56, "gamma": 85.23}, "sites": [["Cu", "2i", 0.1623, 0.3305, 0.3871], ["C", "2i", 0.0796, 0.1458, 0.6637], ["C", "2i", 0.1729, 0.8103, 0.9277], ["C", "2i", 0.1957, 0.1094, 0.5211], ["C", "2i", 0.1983, 0.5871, 0.1337], ["C", "2i", 0.2828, 0.7157, 0.0267], ["C", "2i", 0.3689, 0.184, 0.4628], ["C", "2i", 0.4379, 0.3307, 0.8752], ["C", "2i", 0.4665, 0.547, 0.2301], ["C", "2i", 0.47, 0.7555, 0.0213], ["N", "2i", 0.0135, 0.212, 0.064], ["N", "2i", 0.0663, 0.0949, 0.1627], ["N", "2i", 0.0864, 0.9933, 0.7736], ["N", "2i", 0.239, 0.9398, 0.8252], ["N", "2i", 0.2875, 0.5055, 0.2341], ["H", "2i", 0.0708, 0.8287, 0.3383], ["H", "2i", 0.0551, 0.5481, 0.1401], ["H", "2i", 0.1289, 0.2634, 0.6989], ["H", "2i", 0.1598, -0.0083, 0.479], ["H", "2i", 0.2918, 0.3047, 0.8781], ["H", "2i", 0.4291, 0.2726, 0.5204], ["H", "2i", 0.4666, 0.1264, 0.3758], ["H", "2i", 0.4583, 0.1483, 0.0625], ["H", "2i", 0.4648, 0.5222, 0.6877], ["Cl", "2i", 0.1501, 0.614, 0.596]], "relaxed_in": "r²SCAN+rVV10", "starting_structure": "a measured one from the Crystallography Open Database"}, "ground_state": {"method": "r²SCAN+rVV10", "program": "dft", "energy_above_hull_meV_per_atom": 281, "band_gap_eV": 2.59, "magnetic_order": "none"}, "notes_on_the_results": {"notes": ["With 2% less and more volume (steps of 0.02 in ln V), and the shape and atoms relaxed, the pressure changes by +0.31 and −0.26 GPa, which is a bulk modulus of 14.1 GPa. Each 1% of volume changes a by 0.36%, b by 0.40% and c by 0.30%, and the angles too.", "The r²SCAN+rVV10 gap changes by −47 meV when squeezed and by +46 meV when stretched, so dE/d ln V is 2.33 eV and dE/dP is −164.7 meV per GPa.", "The least direct gap changes by −48 meV when squeezed and by +46 meV when stretched, so its dE/d ln V is 2.37 eV and its dE/dP is −167.3 meV per GPa.", "The remaining notes are on the crystal's structure and ground state.", "Its volume ends 6% smaller than in the measured structure from which it began. The calculation leaves out thermal and zero-point expansion."]}, "run_times": {"this_property": ["r²SCAN+rVV10 relaxation in a fixed cell, 11 runs (50 atoms, 75 k-points): from 21 s (1 step) to 1.7 min (11 steps) on 16 vCPUs, summing to 12 min.", "r²SCAN+rVV10 single point with band energies, 3 runs (50 atoms, 24 k-points, bands at 37 k-points): 12 to 17 s each on 16 vCPUs, summing to 43 s.", "Together these used 3.4 vCPU-hours."]}}